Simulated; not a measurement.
{"formula": "Gd3SbO3", "space_group": "C2/m", "property": "infrared spectrum", "method": {"name": "r²SCAN, from the harmonic vibrations at Γ and the Born charges, with those charges from Berry phases, and with the electronic permittivity in PBEsol", "program": "dft", "known_error": "In our tests of r²SCAN on 200 measured infrared and Raman lines of 41 crystals, half of the frequencies were within 1.6% and nine in ten within 7%, soft ones worst, but no intensity was compared with a measurement; none of those tests was on a magnet."}, "notes": ["By symmetry, the optical modes are 14Ag + 7Bg, seen in Raman spectra alone; and 6Au + 12Bu, seen in infrared spectra alone.", "Only a few kinds of bond are examined in naming a mode's motion, so it may also stretch others.", "The magnetic order has less symmetry than the atoms, and the modes are averaged over its domains, so any splitting that it causes is left out.", "The lines are at their harmonic, transverse frequencies. Stability away from Γ wasn't calculated. Intensities are areas, averaged over directions and for a mole of the formula as it's written. A relative one has the largest as 100, and is null where symmetry forbids the line. Brackets give the direction of the field that is absorbed. Only the main shares of the kinetic energy are given.", "The values leave out spin–orbit coupling.", "The remaining notes are on the crystal's structure and ground state.", "r²SCAN can choose the wrong magnetic order, or give one to a crystal that really has none."], "values": {"infrared_active_lines": 18, "strongest_line_cm-1": 336, "its_intensity_km_per_mol": 1946, "total_intensity_km_per_mol": 7442, "highest_polar_longitudinal_frequency_cm-1": 542, "lines": [{"frequency_cm-1": 51, "symmetry": "Ag", "relative_intensity": null, "raman_active": true, "kinetic_energy": "Gd 80%, Sb 17%"}, {"frequency_cm-1": 68, "symmetry": "Bg", "relative_intensity": null, "raman_active": true, "kinetic_energy": "Gd 59%, Sb 38%"}, {"frequency_cm-1": 71, "symmetry": "Au (∥ b)", "relative_intensity": 0, "raman_active": false, "kinetic_energy": "Gd 95%"}, {"frequency_cm-1": 75, "symmetry": "Bu (⊥ b)", "relative_intensity": 0, "raman_active": false, "kinetic_energy": "Gd 95%"}, {"frequency_cm-1": 83, "symmetry": "Ag", "relative_intensity": null, "raman_active": true, "kinetic_energy": "Gd 88%"}, {"frequency_cm-1": 89, "symmetry": "Bg", "relative_intensity": null, "raman_active": true, "kinetic_energy": "Sb 54%, Gd 45%"}, {"frequency_cm-1": 94, "symmetry": "Au (∥ b)", "relative_intensity": 13, "raman_active": false, "kinetic_energy": "Sb 69%, Gd 30%"}, {"frequency_cm-1": 100, "symmetry": "Ag", "relative_intensity": null, "raman_active": true, "kinetic_energy": "Gd 61%, Sb 32%"}, {"frequency_cm-1": 102, "symmetry": "Au (∥ b)", "relative_intensity": 2, "raman_active": false, "kinetic_energy": "Gd 87%"}, {"frequency_cm-1": 102, "symmetry": "Bu (⊥ b)", "relative_intensity": 10, "raman_active": false, "kinetic_energy": "Gd 52%, Sb 38%"}, {"frequency_cm-1": 106, "symmetry": "Bu (⊥ b)", "relative_intensity": 7, "raman_active": false, "kinetic_energy": "Sb 75%, Gd 22%"}, {"frequency_cm-1": 107, "symmetry": "Bg", "relative_intensity": null, "raman_active": true, "kinetic_energy": "Gd 92%"}, {"frequency_cm-1": 108, "symmetry": "Ag", "relative_intensity": null, "raman_active": true, "kinetic_energy": "Gd 65%, Sb 30%"}, {"frequency_cm-1": 112, "symmetry": "Bg", "relative_intensity": null, "raman_active": true, "kinetic_energy": "Gd 98%"}, {"frequency_cm-1": 121, "symmetry": "Ag", "relative_intensity": null, "raman_active": true, "kinetic_energy": "Sb 62%, Gd 37%"}, {"frequency_cm-1": 126, "symmetry": "Bu (⊥ b)", "relative_intensity": 7, "raman_active": false, "kinetic_energy": "Gd 85%"}, {"frequency_cm-1": 135, "symmetry": "Bu (⊥ b)", "relative_intensity": 2, "raman_active": false, "kinetic_energy": "Gd 56%, Sb 34%"}, {"frequency_cm-1": 141, "symmetry": "Ag", "relative_intensity": null, "raman_active": true, "kinetic_energy": "Gd 49%, Sb 40%"}, {"frequency_cm-1": 152, "symmetry": "Bu (⊥ b)", "relative_intensity": 9, "raman_active": false, "kinetic_energy": "Gd 79%, O 21%"}, {"frequency_cm-1": 161, "symmetry": "Ag", "relative_intensity": null, "raman_active": true, "kinetic_energy": "Gd 80%"}, {"frequency_cm-1": 170, "symmetry": "Ag", "relative_intensity": null, "raman_active": true, "kinetic_energy": "Gd 94%"}, {"frequency_cm-1": 223, "symmetry": "Bu (⊥ b)", "relative_intensity": 15, "raman_active": false, "kinetic_energy": "O 63%, Gd 36%"}, {"frequency_cm-1": 243, "symmetry": "Bu (⊥ b)", "relative_intensity": 31, "raman_active": false, "kinetic_energy": "O 84%, Gd 15%", "motion": "stretches Gd–O"}, {"frequency_cm-1": 254, "symmetry": "Ag", "relative_intensity": null, "raman_active": true, "kinetic_energy": "O 67%, Gd 31%"}, {"frequency_cm-1": 309, "symmetry": "Ag", "relative_intensity": null, "raman_active": true, "kinetic_energy": "O 95%", "motion": "stretches Gd–O"}, {"frequency_cm-1": 336, "symmetry": "Au (∥ b)", "relative_intensity": 100, "raman_active": false, "kinetic_energy": "O 93%", "motion": "stretches Gd–O"}, {"frequency_cm-1": 354, "symmetry": "Au (∥ b)", "relative_intensity": 14, "raman_active": false, "kinetic_energy": "O 95%", "motion": "stretches Gd–O"}, {"frequency_cm-1": 359, "symmetry": "Ag", "relative_intensity": null, "raman_active": true, "kinetic_energy": "O 98%", "motion": "stretches Gd–O"}, {"frequency_cm-1": 363, "symmetry": "Bg", "relative_intensity": null, "raman_active": true, "kinetic_energy": "O 98%", "motion": "stretches Gd–O"}, {"frequency_cm-1": 371, "symmetry": "Bg", "relative_intensity": null, "raman_active": true, "kinetic_energy": "O 96%", "motion": "stretches Gd–O"}, {"frequency_cm-1": 375, "symmetry": "Bu (⊥ b)", "relative_intensity": 75, "raman_active": false, "kinetic_energy": "O 96%", "motion": "stretches Gd–O"}, {"frequency_cm-1": 391, "symmetry": "Ag", "relative_intensity": null, "raman_active": true, "kinetic_energy": "O 98%", "motion": "stretches Gd–O"}, {"frequency_cm-1": 391, "symmetry": "Au (∥ b)", "relative_intensity": 1, "raman_active": false, "kinetic_energy": "O 98%", "motion": "stretches Gd–O"}, {"frequency_cm-1": 403, "symmetry": "Bu (⊥ b)", "relative_intensity": 58, "raman_active": false, "kinetic_energy": "O 94%", "motion": "stretches Gd–O"}, {"frequency_cm-1": 446, "symmetry": "Bg", "relative_intensity": null, "raman_active": true, "kinetic_energy": "O 99%", "motion": "stretches Gd–O"}, {"frequency_cm-1": 459, "symmetry": "Bu (⊥ b)", "relative_intensity": 22, "raman_active": false, "kinetic_energy": "O 99%", "motion": "stretches Gd–O"}, {"frequency_cm-1": 462, "symmetry": "Ag", "relative_intensity": null, "raman_active": true, "kinetic_energy": "O 96%", "motion": "stretches Gd–O"}, {"frequency_cm-1": 506, "symmetry": "Bu (⊥ b)", "relative_intensity": 16, "raman_active": false, "kinetic_energy": "O 97%", "motion": "stretches Gd–O"}, {"frequency_cm-1": 521, "symmetry": "Ag", "relative_intensity": null, "raman_active": true, "kinetic_energy": "O 99%", "motion": "stretches Gd–O"}]}, "structure": {"cell": {"a": 13.265, "b": 3.913, "c": 11.856, "beta": 118.58}, "sites": [["Gd", "4i", 0.1195, 0, 0.4423], ["Gd", "4i", 0.1286, 0, 0.8995], ["Gd", "4i", 0.3442, 0, 0.7932], ["Sb", "4i", 0.3796, 0, 0.3188], ["O", "4i", 0.0632, 0, 0.1969], ["O", "4i", 0.3105, 0, 0.5903], ["O", "4i", 0.338, 0, 0.9869]], "relaxed_in": "r²SCAN", "starting_structure": "a measured one from the Crystallography Open Database"}, "ground_state": {"method": "r²SCAN", "program": "dft", "energy_above_hull_meV_per_atom": 13, "magnetic_order": "antiferromagnetic"}, "notes_on_the_results": {"notes": ["HSE06 gave no electronic permittivity. One of its runs stopped before its end. So PBEsol stood in for HSE06. In our tests PBEsol+U's value was 8 to 34% above HSE06's in seven magnets, and 81% in one with a narrow gap, so it doesn't compare well with another crystal's in HSE06.", "The Born charges, as means over directions and each element's atoms, are 4.23 for Gd, −3.03 for Sb and −3.22 for O. A line's dipole needn't follow from the mean Born charges, since their principal values run from 3.08 to 5.09 for Gd, from −4.27 to −2.23 for Sb and from −4.77 to −1.99 for O.", "The remaining notes are on the crystal's structure and ground state.", "At its size, the gap in r²SCAN is typically 20 to 40% too narrow, by our tests, and can be under half the real one."]}, "run_times": {"this_property": ["r²SCAN finite-difference Γ-point phonons with their ground state (28 atoms, 48 k-points, spin-polarised): 92 min on 16 vCPUs (Intel Xeon).", "r²SCAN single point with Berry-phase polarisation, 43 runs (28 atoms, 120 k-points, spin-polarised): 39 s to 7.1 min each on 16 vCPUs, summing to 2.8 h.", "HSE06 single point (28 atoms, 18 k-points, spin-polarised): 75 s on 16 vCPUs (AMD EPYC).", "HSE06 DFPT permittivity and Born charges with their ground state, unfinished (28 atoms, 18 k-points, spin-polarised): 10 h on 32 vCPUs (Intel Xeon).", "PBEsol single point, 2 runs (28 atoms, spin-polarised): 13 s (18 k-points) and 27 s (90 k-points) on 16 vCPUs (AMD EPYC).", "PBEsol single point with band energies, 3 runs (28 atoms, 90 k-points, spin-polarised): from 80 s (bands at 15 k-points) to 4.0 min (bands at 145 k-points) on 16 vCPUs (Intel Xeon), summing to 8.2 min.", "PBEsol DFPT permittivity and Born charges with their ground state (28 atoms, 90 k-points, 162-point k-mesh for the density and further k-points of its own for the field's response, spin-polarised): 18 min on 32 vCPUs (Intel Xeon).", "Together these used 402 vCPU-hours."]}}